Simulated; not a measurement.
{"formula": "NaSmP4O12", "space_group": "P2_1/c", "property": "elastic stiffness", "method": {"name": "r²SCAN, from the stresses under strains of about 1% with the atoms relaxed, at 0 K", "program": "our DFT code", "known_error": "In our tests of r²SCAN on semiconductors and insulators without moments, the bulk modulus was typically 6% from the measured one (167 crystals), and the shear modulus 4%, mostly too high (57)."}, "notes": ["The constants are the independent ones, in Voigt's notation, with x along a and y in the plane of a and b.", "The first three moduli are a polycrystal's, as Hill's means of Reuss's and Voigt's bounds, and they give the sound speeds and the Debye temperature. The hydrostatic bulk modulus is a single crystal's, in the limit of zero pressure. The minimum conductivity is Cahill's estimate of what vibrations alone would carry in the same solid fully disordered, at high temperature, and isn't the crystal's.", "An elastically stable crystal can still have unstable vibrations.", "With 4f held in the core, any softening from those electrons' order or their response to a strain is left out. In our tests on 19 such crystals of trivalent lanthanides, eight of them elements, the bulk modulus was typically 4% from the measured one.", "The remaining notes are on the crystal's structure and ground state.", "Sm is calculated as trivalent, with its 4f electrons held in the core, so their moment and levels are left out. Its PAW file is pslibrary's, regenerated with an added f projector that was set by agreement with VASP.", "Sm's empty 4f level may really lie below the conduction band, and narrow the gap.", "The gap in r²SCAN is usually too narrow, unless a real 4f level lies inside it."], "structure": {"cell": {"a": 7.195, "b": 13.088, "c": 12.145, "beta": 125.75}, "sites": [["Na", "4e", 0.0635, 0.2221, 0.0641], ["Sm", "4e", 0.4626, 0.2181, 0.9765], ["P", "4e", 0.006, 0.6015, 0.2574], ["P", "4e", 0.1147, 0.6149, 0.7356], ["P", "4e", 0.3418, 0.6285, 0.1954], ["P", "4e", 0.4279, 0.0902, 0.6983], ["O", "4e", 0.0747, 0.5132, 0.7896], ["O", "4e", 0.0936, 0.1468, 0.8985], ["O", "4e", 0.0953, 0.6252, 0.1672], ["O", "4e", 0.1913, 0.6085, 0.4059], ["O", "4e", 0.2019, 0.1659, 0.2943], ["O", "4e", 0.2167, 0.6892, 0.849], ["O", "4e", 0.299, 0.5804, 0.7093], ["O", "4e", 0.3237, 0.7113, 0.1052], ["O", "4e", 0.343, 0.1618, 0.5827], ["O", "4e", 0.3498, 0.522, 0.1337], ["O", "4e", 0.3589, 0.11, 0.7906], ["O", "4e", 0.476, 0.1329, 0.1562]], "relaxed_in": "r²SCAN", "starting_structure": "a measured one from the Crystallography Open Database"}, "values": {"bulk_modulus_GPa": 52.8, "shear_modulus_GPa": 36.4, "young_modulus_GPa": 88.7, "poisson_ratio": 0.22, "elastically_stable": true, "elastic_constants_GPa": {"C11": 125, "C12": 27.0, "C13": 33.2, "C22": 107, "C23": 10.5, "C33": 108, "C44": 25.3, "C55": 30.6, "C66": 42.1, "C15": 2.2, "C25": -0.6, "C35": 4.7, "C46": -2.4}, "density_g_per_cm3": 3.5, "hydrostatic_bulk_modulus_GPa": 52.1, "bulk_modulus_bounds_GPa": [52.1, 53.5], "shear_modulus_bounds_GPa": [35.2, 37.6], "universal_anisotropy_index": 0.37, "bulk_over_shear_modulus": 1.45, "young_moduli_along_x_y_z_GPa": [110, 101, 98.4], "linear_compressibilities_along_x_y_z_per_TPa": [4.46, 7.53, 7.22], "longitudinal_sound_speed_km_per_s": 5.38, "transverse_sound_speed_km_per_s": 3.22, "mean_sound_speed_km_per_s": 3.57, "debye_temperature_K": 453, "minimum_lattice_thermal_conductivity_W_per_m_K": 1.2}, "ground_state": {"method": "r²SCAN", "program": "our DFT code", "energy_above_hull_meV_per_atom": 0, "magnetic_order_without_4f_moments": "none"}, "run_times": {"this_property": ["Our DFT code, r²SCAN relaxation in a fixed cell for the elastic constants, 9 runs (72 atoms, 24 k-points): from 73 s (4 steps) to 4.0 min (7 steps) on 16 vCPUs (Intel Xeon), summing to 24 min."]}}